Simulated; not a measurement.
{"formula": "RbCu2VS4", "space_group": "Ama2", "property": "the gap in a hybrid made for molecules, with unscreened exchange at long range", "method": {"name": "a long-range corrected hybrid, starting from the crystal as relaxed in r²SCAN", "program": "dft", "settings": {"hybrid": "CAM-B3LYP"}, "run_in": "CAM-B3LYP", "as_run": ["The DFT code calculated the crystal as relaxed in r²SCAN, with no atom moved, in CAM-B3LYP, which has 19% exact exchange at short range and 65% at long range, with parameters fitted to molecules."], "in_general": "CAM-B3LYP (Yanai et al., 2004) and LC-ωPBE (Vydrov and Scuseria, 2006) lack a crystal's screening. Spin–orbit coupling and zero-point motion are left out. Allowing for those, in our tests CAM-B3LYP's gaps were 1 to 3 eV too wide in semiconductors and main-group oxides, and LC-ωPBE's 4 to 5, reaching 5 and 7 with partly filled d shells. CAM-B3LYP was within about 1 eV in alkali halides and alkaline-earth fluorides. The DFT code gives the levels and the moments. Our own scripts find the band edges, taking levels between the k-mesh's points from a like hybrid of shorter range."}, "notes": ["The DFT code calculated the crystal as relaxed in r²SCAN, with no atom moved, in CAM-B3LYP, which has 19% exact exchange at short range and 65% at long range, with parameters fitted to molecules."], "values": {"band_gap_by_CAM-B3LYP_in_eV": 4.95}, "structure": {"cell": {"a": 7.404, "b": 18.397, "c": 5.391}, "sites": [["Rb", "4b", 0.25, 0.1826, 0], ["Cu", "4a", 0, 0, 0.2629], ["Cu", "4b", 0.25, 0.396, 0.2464], ["V", "4b", 0.25, 0.3934, 0.7468], ["S", "4b", 0.25, 0.2991, 0.5096], ["S", "4b", 0.25, 0.4927, 0.5137], ["S", "8c", 0.0095, 0.3942, 0.9814]], "relaxed_in": "r²SCAN", "starting_structure": "a measured one from the Crystallography Open Database"}, "notes_on_the_results": {"notes": ["Band gap (CAM-B3LYP): 4.95 eV, indirect, from the zone-boundary point k = (0, 0.5, 0.5) to the zone-boundary point k = (0.5, 0, 0). The least direct gap is 5.03 eV, at the zone-boundary point k = (0, 0.5, 0.5). r²SCAN's own gap is 1.28 eV, from the zone-boundary point k = (0, 0.5, 0.5) to Γ, and its least direct gap is 1.39 eV. Here k is in the reciprocal axes of the conventional cell."]}, "run_times": {"this_calculation": ["CAM-B3LYP single point (16 atoms, 48 k-points): 5.0 min on 16 vCPUs (Intel Xeon).", "The DFT code, double-range-separated hybrid single point with band energies (16 atoms, 48 k-points, bands at 1 k-point): 5.7 min on 16 vCPUs (Intel Xeon).", "Together these used 2.8 vCPU-hours."]}}